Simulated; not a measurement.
{"series": "W(OH)* + H* → W* + H2O*, on the clean faces of conductors", "what_changes": "the face", "about": "These values are gathered from the members' own records, and the series may have further members that aren't given here. A pair of members is compared in the methods that have both. The methods disagree on it if two put it in opposite orders, each by more than any stated margin, and it's otherwise too close to tell if one is within that margin. Signs are counted likewise. A percentage is null where the mean size is within the margin. Agreement between methods doesn't show that they're right.", "quantities": [{"quantity": "the reaction's energy, in eV", "methods_and_checks": ["Plane-wave PAW DFT. rev-vdW-DF2 made the structures and vibrations, from starts that learned potentials proposed, and r²SCAN+rVV10, optB88-vdW and RPBE are single points on those structures. optB88-vdW is close kin to rev-vdW-DF2, so their agreement shows little, and RPBE has no dispersion, so it binds large fragments too weakly. A star marks what is adsorbed. Each fragment is alone in its cell on a clean face, where a film that grows is crowded and rough. Energies are electronic, with no zero-point energy unless they say so. Against 9 binding energies of H, O and small molecules on Ru, Rh and Ir, derived from measurements, the mean absolute error was 0.33 eV (29% of the mean size) in rev-vdW-DF2, 0.49 (43%) in r²SCAN+rVV10, 0.33 (29%) in optB88-vdW and 0.29 (25%) in RPBE. In rev-vdW-DF2, all of them were too strong. RPBE's error is mostly that of NH₃ and two alkanes, which it binds too weakly or not at all. In rev-vdW-DF2, 7 differences between them of over 0.2 eV (0.61 on average) were 25% off, and 100% had the right sign. So rev-vdW-DF2 missed our pass mark (0.2 eV and 25%, with differences under 50% off and 85% right in sign). Trends between faces are barely tested. No measured case had a halogen, a precursor or a large ligand, or was on Mo or a compound. In all 26 whole reactions that were checked against tabulated enthalpies (of metal halides, carbonyls and RuO₄), all four methods put the way from the gaseous precursor to the film too far uphill, by a mean 1.6 to 1.9 eV a molecule (47% to 57% of the mean size). Their spread doesn't show this error, and how it's shared among the steps is unknown."], "members": [{"member": "W(110)", "rev-vdW-DF2": 1.44, "r²SCAN+rVV10": 1.62, "optB88-vdW": 1.45, "RPBE": 1.56}, {"member": "tetragonal WSi₂(112)", "rev-vdW-DF2": 2.11, "r²SCAN+rVV10": 2.25, "optB88-vdW": 2.19, "RPBE": 2.17}], "agreement": {"margin": 0.05, "all methods but RPBE": {"on_each_member's_sign": {"agree": 2, "disagree": 0}, "on_each_pair's_order": {"agree": 1, "disagree": 0}}, "all methods": {"on_each_member's_sign": {"agree": 2, "disagree": 0}, "on_each_pair's_order": {"agree": 1, "disagree": 0}}, "r²SCAN+rVV10 against rev-vdW-DF2": {"on_each_member's_sign": {"agree": 2, "disagree": 0}, "on_each_pair's_order": {"agree": 1, "disagree": 0}, "mean_difference": 0.16, "mean_absolute_difference_as_percent_of_the_mean_size": 9.0, "mean_absolute_difference_in_changes_between_members_as_percent_of_their_mean_size": 6.0}, "optB88-vdW against rev-vdW-DF2": {"on_each_member's_sign": {"agree": 2, "disagree": 0}, "on_each_pair's_order": {"agree": 1, "disagree": 0}, "mean_difference": 0.045, "mean_absolute_difference_as_percent_of_the_mean_size": 2.5, "mean_absolute_difference_in_changes_between_members_as_percent_of_their_mean_size": 10.4}, "RPBE against rev-vdW-DF2": {"on_each_member's_sign": {"agree": 2, "disagree": 0}, "on_each_pair's_order": {"agree": 1, "disagree": 0}, "mean_difference": 0.09, "mean_absolute_difference_as_percent_of_the_mean_size": 5.1, "mean_absolute_difference_in_changes_between_members_as_percent_of_their_mean_size": 9.0}}}, {"quantity": "the barrier, as the rise from the reactants to the highest of them, the top and the products, in eV", "methods_and_checks": ["Plane-wave PAW DFT. rev-vdW-DF2 made the structures and vibrations, from starts that learned potentials proposed, and r²SCAN+rVV10, optB88-vdW and RPBE are single points on those structures. optB88-vdW is close kin to rev-vdW-DF2, so their agreement shows little, and RPBE has no dispersion, so it binds large fragments too weakly. A star marks what is adsorbed. Each fragment is alone in its cell on a clean face, where a film that grows is crowded and rough. Energies are electronic, with no zero-point energy unless they say so. Against 15 barriers of small molecules on Ru, Rh, Ir and NiAl, derived from measurements (three are those of functionals that match molecular beams, one of them RPBE), the mean absolute error was 0.41 eV (46% of the mean size) in rev-vdW-DF2, 0.50 (55%) in r²SCAN+rVV10, 0.35 (39%) in optB88-vdW and 0.16 (18%) in RPBE. On average rev-vdW-DF2 put the 7 from the gas 0.56 eV (77%) too low, the 5 splittings on the surface 0.29 eV (31%) too low and the 3 recombinations 0.28 eV (22%) too high. In rev-vdW-DF2, 29 differences between them of over 0.2 eV (0.87 on average) were 58% off, and 86% had the right sign. So rev-vdW-DF2 missed our pass mark (0.2 eV and 25%, with differences under 50% off and 85% right in sign). RPBE met it. Trends between faces are barely tested. No measured case had a halogen, a precursor or a large ligand, or was on Mo or a silicide. In all 26 whole reactions that were checked against tabulated enthalpies (of metal halides, carbonyls and RuO₄), all four methods put the way from the gaseous precursor to the film too far uphill, by a mean 1.6 to 1.9 eV a molecule (47% to 57% of the mean size). Their spread doesn't show this error, and how it's shared among the steps is unknown."], "members": [{"member": "W(110)", "rev-vdW-DF2": 1.92, "r²SCAN+rVV10": 2.18, "optB88-vdW": 1.9, "RPBE": 1.84}, {"member": "tetragonal WSi₂(112)", "rev-vdW-DF2": 2.41, "r²SCAN+rVV10": 2.63, "optB88-vdW": 2.51, "RPBE": 2.59}], "agreement": {"margin": 0.05, "all methods but RPBE": {"on_each_member's_sign": {"agree": 2, "disagree": 0}, "on_each_pair's_order": {"agree": 1, "disagree": 0}}, "all methods": {"on_each_member's_sign": {"agree": 2, "disagree": 0}, "on_each_pair's_order": {"agree": 1, "disagree": 0}}, "r²SCAN+rVV10 against rev-vdW-DF2": {"on_each_member's_sign": {"agree": 2, "disagree": 0}, "on_each_pair's_order": {"agree": 1, "disagree": 0}, "mean_difference": 0.24, "mean_absolute_difference_as_percent_of_the_mean_size": 11.1, "mean_absolute_difference_in_changes_between_members_as_percent_of_their_mean_size": 8.2}, "optB88-vdW against rev-vdW-DF2": {"on_each_member's_sign": {"agree": 2, "disagree": 0}, "on_each_pair's_order": {"agree": 1, "disagree": 0}, "mean_difference": 0.04, "mean_absolute_difference_as_percent_of_the_mean_size": 2.8, "mean_absolute_difference_in_changes_between_members_as_percent_of_their_mean_size": 24.5}, "RPBE against rev-vdW-DF2": {"on_each_member's_sign": {"agree": 2, "disagree": 0}, "on_each_pair's_order": {"agree": 1, "disagree": 0}, "mean_difference": 0.05, "mean_absolute_difference_as_percent_of_the_mean_size": 6.0, "mean_absolute_difference_in_changes_between_members_as_percent_of_their_mean_size": 53.1}}}]}